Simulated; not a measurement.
{"formula": "PrTeCl", "space_group": "P4/nmm", "property": "band gap under pressure", "method": {"name": "r²SCAN+rVV10, from cells of slightly less and more volume with the shape and atoms relaxed, at 0 K", "program": "our DFT code", "known_error": "In our tests of r²SCAN on nine mostly stiff crystals without moments, the gap's dE/d ln V was on average 1.0 eV from the measured one and its dE/dP 7 meV per GPa, though a soft crystal's error per GPa can be many times that; none of those tests used our PAW files with 4f in the core."}, "notes": ["With 4f held in the core, the band edges are those of the other electrons, and the real crystal may have a 4f level between them.", "The slopes leave out spin–orbit coupling, which can change them.", "The remaining notes are on the crystal's structure and ground state.", "Pr is calculated as trivalent, with its 4f electrons held in the core, so their moment and levels are left out. Its PAW file is pslibrary's, regenerated with an added f projector that was set by agreement with VASP.", "With spin–orbit coupling a gap in r²SCAN+rVV10 is usually too narrow, so it needn't be nearer the real one than the gap without.", "The ground state's values with spin–orbit coupling are our DFT code's without it, plus the changes that VASP finds in r²SCAN, since our DFT code can't add it with our PAW files that hold 4f electrons in the core."], "caution": "The crystal's structure or ground state is in some doubt; see the notes after the results.", "values": {"gap_slope_with_pressure_meV_per_GPa": -39.4, "gap_slope_with_log_volume_eV": 2.59, "least_direct_gap_slope_with_log_volume_eV": 2.59, "hydrostatic_bulk_modulus_GPa": 65.6}, "structure": {"origin_choice": 2, "cell": {"a": 4.484, "c": 8.239}, "sites": [["Pr", "2c", 0.25, 0.25, 0.2397], ["Te", "2c", 0.25, 0.25, 0.6363], ["Cl", "2a", 0.75, 0.25, 0]], "relaxed_in": "r²SCAN+rVV10", "starting_structure": "a calculated one from the Materials Project"}, "ground_state": {"method": "r²SCAN+rVV10", "program": "our DFT code", "energy_above_hull_meV_per_atom": 0, "band_gap_eV": 0.73, "band_gap_with_spin_orbit_eV": 0.43, "magnetic_order_without_4f_moments": "none"}, "notes_on_the_results": {"notes": ["With 2% less and more volume (steps of 0.02 in ln V), and the shape and atoms relaxed, the pressure changes by +1.37 and −1.25 GPa, which is a bulk modulus of 65.6 GPa. Each 1% of volume changes a by 0.35% and c by 0.30%.", "The r²SCAN+rVV10 gap changes by −53 meV when squeezed and by +50 meV when stretched, so dE/d ln V is 2.59 eV and dE/dP is −39.4 meV per GPa.", "The gap stays direct, so the least direct gap has nearly the same slope.", "The remaining notes are on the crystal's structure and ground state.", "The ground state's band edges weren't searched for again with spin–orbit coupling, so its gap with that may be too wide.", "At its size, the gap in r²SCAN+rVV10 is typically 20 to 40% too narrow, by our tests, and can be under half the real one."]}, "run_times": {"this_property": ["Our DFT code, r²SCAN+rVV10 relaxation in a fixed cell, 5 runs (6 atoms, 216 k-points): from 10 s (1 step) to 18 s (4 steps) on 4 vCPUs (AMD EPYC), summing to 72 s.", "Our DFT code, r²SCAN+rVV10 single point with band energies, 3 runs (6 atoms, 128 k-points): from 9 s to 10 s (both of those: bands at 24 k-points) on 4 vCPUs (AMD EPYC), summing to 28 s.", "Together these used 6.7 vCPU-minutes."]}}